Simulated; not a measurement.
{"formula": "Rb4ScNp3S8", "space_group": "R-3m", "property": "band gap", "method": {"name": "HSE06, without phonons or spin–orbit coupling", "program": "dft", "known_error": "We have no test on such magnets, and in our tests on four magnetic dioxides of actinides HSE06 missed the measured gap by 0.3 eV on average."}, "notes": ["Whether the gap is direct is left open, since the calculated cell is nearly 4 copies of a smaller one, whose bands it folds together.", "HSE06 with spin–orbit coupling isn't set up here for magnets.", "Spin–orbit coupling, which is left out, splits a partly filled f shell, and may change this gap markedly.", "The remaining notes are on the crystal's structure and ground state.", "A partly filled 5f shell has several states in r²SCAN, and a calculation can end in one that is up to 0.1 eV per atom above the lowest, with another gap and another ranking of the magnetic orders.", "The ground state's moments on neptunium are the spins alone, without the orbital moments that spin–orbit coupling brings. The real moments on neptunium, and their order, may be quite different, or they may vanish.", "r²SCAN puts the filled 5f levels of neptunium too high and the empty ones too low, so the real gap may be much wider than r²SCAN's.", "The ground state's two gaps alone don't show whether spin–orbit coupling has inverted the bands.", "r²SCAN+rVV10 can choose the wrong magnetic order, or give one to a crystal that really has none."], "caution": "The crystal's structure or ground state is in some doubt; see the notes after the results.", "structure": {"cell": {"a": 8.183, "c": 22.739}, "sites": [["Rb", "3a", 0, 0, 0], ["Rb", "9e", 0.5, 0, 0], ["Sc", "3b", 0, 0, 0.5], ["Np", "9d", 0.5, 0, 0.5], ["S", "6c", 0, 0, 0.2328], ["S", "18h", 0.1583, 0.8417, 0.5637]], "relaxed_in": "r²SCAN+rVV10", "starting_structure": "a calculated one from the Alexandria database"}, "values": {"band_gap_eV": 1.22, "gap_type": null, "least_direct_gap_eV": null, "band_gap_with_spin_orbit_eV": null}, "ground_state": {"method": "r²SCAN+rVV10", "program": "dft", "energy_above_hull_meV_per_atom": 12, "band_gap_eV": 0.37, "band_gap_with_spin_orbit_eV": 0.15, "magnetic_order": "ferromagnetic", "kind_of_order_is_decided_in_this_method": false}, "notes_on_the_results": {"notes": ["The remaining notes are on the crystal's structure and ground state.", "The magnetic order is undecided, since the lowest states are too close to rank with confidence.", "The gap depends on the order: in r²SCAN+rVV10 and on the same k-points, another state, with opposed spins and no net moment, has a gap that is 0.12 eV wider.", "A run with spin–orbit coupling can settle in several states, so it was started both afresh and from the saved density of a run without the coupling. The start from the density gives the values with the coupling, since it ended 18 meV per Np atom below the fresh start, which had a gap of 0.06 eV. These starts can't rule out a still lower state. Each run that read the density was on the DFT code, and its time includes a repeat of the run that saved it."]}, "run_times": {"this_property": ["HSE06 single point with band energies, 2 runs (16 atoms, 16 k-points, bands at 2 k-points, spin-polarised): 2.5 to 7.8 min each on 16 vCPUs (Intel Xeon).", "PBEsol+U single point, with its SCF unconverged (16 atoms, 9 k-points, spin-polarised): 75 s on 4 vCPUs (Intel Xeon).", "PBEsol+U single point, 2 runs (16 atoms, 9 k-points, spin-polarised): 9 s to 4.3 min each on 4 vCPUs (Intel Xeon).", "PBEsol+U search for the lowest filling of the orbitals (16 atoms, 9 k-points, spin-polarised, light settings): 94 s on 4 vCPUs (Intel Xeon).", "Together these used 3.2 vCPU-hours."]}}